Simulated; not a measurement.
{"formula": "Cs2BrClF8", "space_group": "Immm", "property": "refractive index and optical absorption", "method": {"name": "r²SCAN by independent particles, moved to HSE06's gap, without excitons, local fields, phonons or spin–orbit coupling", "program": "dft", "known_error": "In our tests on 54 crystals with direct gaps over 1.2 eV, it missed the refractive index measured below the gap by 3% on average, while Abbe numbers were about a quarter too high, and absorption near the edge was often only half the measured."}, "notes": ["Local fields, which are strong in a molecule or a molecular ion, would lower the index most along its bonds, and can halve the birefringence.", "The onsets rest on HSE06's gap, which is too narrow in such halides, and leave out excitons, which lower a real edge and so take back part of that error. In our tests on five, that gap lay from 1.5 eV under the measured edge of absorption to 0.3 above it.", "Coordinates of k are in the reciprocal axes of the conventional cell.", "The remaining notes are on the crystal's structure and ground state.", "The gap of a halide in r²SCAN is typically 25 to 35% too narrow, by our tests."], "structure": {"cell": {"a": 5.525, "b": 6.833, "c": 12.156}, "sites": [["Cs", "4i", 0, 0, 0.2839], ["Br", "2b", 0, 0.5, 0.5], ["Cl", "2d", 0.5, 0, 0.5], ["F", "4h", 0, 0.2215, 0.5], ["F", "4j", 0.5, 0, 0.1584], ["F", "8l", 0, 0.3138, 0.1069]], "relaxed_in": "r²SCAN", "starting_structure": "a calculated one, made by putting other elements into a structure from the Materials Project or the Crystallography Open Database and relaxing it with the learned potential PET-OMat"}, "values": {"refractive_index_at_long_wavelengths": 1.65, "electronic_permittivity": 2.73, "refractive_index_at_589_nm": 1.68, "refractive_index_at_589_nm_by_polarisation": {"along a": 1.43, "along b": 1.79, "along c": 1.8}, "birefringence_at_long_wavelengths": 0.343, "birefringence_at_589_nm": 0.371, "abbe_number": 36, "onset_of_direct_absorption_at_1_per_μm_eV": 5.98, "onset_above_band_gap_eV": 0.77, "onset_of_direct_absorption_at_10_per_μm_eV": 6.46, "direct_absorption_at_589_nm_per_μm": 0, "efficiency_of_an_ideal_solar_cell_0.5_μm_thick_by_direct_absorption_percent": 0.0}, "ground_state": {"method": "r²SCAN", "program": "dft", "energy_above_hull_meV_per_atom": 23, "magnetic_order": "none"}, "notes_on_the_results": {"notes": ["Every transition is moved up by 1.36 eV, which makes the least direct gap 5.21 eV, as in HSE06. That is also its band gap.", "The transition across r²SCAN's least direct gap, at the zone-boundary point k = (0, 0, 1), is forbidden or nearly so: its Kane energy 2|p|²/m is under 0.01 eV. The first transition at that point whose mean Kane energy is 1 eV or more lies 1.31 eV higher.", "Direct absorption that is under 1 per μm, but can still matter in a thick piece, begins at the least direct gap of 5.21 eV.", "Some polarisation reaches 1 per μm at 5.74 eV, and each has done so by 6.09 eV. But they don't all reach it at once until 7.37 eV. By axis, it is first reached at 6.09 eV along a, 5.74 eV along b and 5.96 eV along c.", "Up to 12 eV, the mean ε₂, smoothed by 0.1 eV, has peaks of 9.0 at 6.6 eV and 9.0 at 8.9 eV."]}, "run_times": {"this_property": ["HSE06 single point with band energies (12 atoms, 32 k-points, bands at 3 k-points): 15 s on 16 vCPUs (Intel Xeon).", "r²SCAN single point with independent-particle optics (12 atoms, 75 k-points, 90 bands, k·p interpolation between the k-points): 74 s on 4 vCPUs (Intel Xeon).", "r²SCAN single point with independent-particle optics (12 atoms, 75 k-points, 1 k-point for the optics, 25 empty bands): 21 s on 4 vCPUs (Intel Xeon).", "Together these used 10 vCPU-minutes."]}}